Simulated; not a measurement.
{"material": "amorphous SiO₂/largely crystalline HfO₂ with an oxide layer of 75% Al and 25% Nb", "family": "dipole layers between amorphous silica and largely crystalline hafnia", "design": {"dopant": "Nb", "codopant": "Al", "share": 75}, "added_cations_1e14_per_cm2": {"Al": 5.44, "Nb": 1.81}, "method": "Learned potentials made this structure. NEP89 quenched the two films, and PET-MAD relaxed them, and then, with every mass set to 25 u, melted the middle of the stack at 5000 K, held it at 3200 K for 4.5 ps, cooled it to 1400 K in 9 ps and then to 100 K, and relaxed it. r²SCAN at 500 eV (PAW, Γ point, dipole correction) then relaxed it for up to 12 steps, towards 0.12 eV/Å. Atoms tagged 0 stayed where the potentials put them, and those tagged 2 moved as one body. The undoped stacks' and crystalline oxides' values were calculated beforehand in the DFT code, with the same PAW files. A threshold shift is the vacuum step of a blank, which is the same stack with a layer of HfO₂, less this stack's.", "check_against_measurements": "This method missed its check: for six elements, differences between mean shifts were 0.32 V off, where 0.25 was allowed and predicting no change gives 0.44. That supports a large change's direction, and not its size. The other quantities are unchecked. Measured with Al alone, in other stacks: +40 mV for each 10¹⁴/cm² (Suarez-Segovia et al., IEEE Electron Device Letters), and +0.12 V for 0.56 nm of its oxide (Zheng et al., IEEE Transactions on Electron Devices, 2022). No measured shift was compared for Nb.", "limits": "There is no silicon channel, gate metal or fixed charge, and the layer was put at the interface by hand. The potentials have no explicit long-range electrostatics. PET-MAD's energies favour large dipoles more than r²SCAN's do, so it probably exaggerates differences between layers. The slab's free faces can set its gap. The melt's height is fixed by an assumed volume for each oxide, which the added thickness mostly repeats.", "note": "This is one small glass. Its step scatters from glass to glass by 0.6 to 1.2 V, depending on the layer, so only the mean of many is a prediction. A state's shares are as the DFT code divides it among the atoms, and another division would give other shares.", "zero_of_the_shifts": "The blank only adds HfO₂ to HfO₂, which should shift nothing, yet its vacuum step lies 0.26 ± 0.05 V from that of the stack with no layer, for an unknown cause. So the zero of these shifts is unsure by about that much, and those from the blank were mostly more negative than the measured ones.", "threshold_shift_of_all_cells_V": {"mean": 0.291, "standard_error": 0.074, "cells": 128, "mean_from_the_stack_with_no_layer": 0.556}, "r2SCAN": {"vacuum_step_hafnia_less_silica_eV": -2.072, "slab_gap_eV": 3.1, "highest_filled_state_shares": {"Si": 0.04, "O": 0.95, "Hf": 0.0, "Al": 0.01, "Nb": 0.0}, "lowest_empty_state_shares": {"Si": 0.01, "O": 0.37, "Hf": 0.08, "Al": 0.01, "Nb": 0.53}, "threshold_shift_V": 0.097, "largest_force_left_eV_per_angstrom": 0.19, "dopants": {"Al": {"effective_coordination_number": 3.87, "oxygen_bond_angstrom": 1.783, "share_of_its_oxygens_on_Si": 0.33, "share_of_its_oxygens_on_Hf": 0.62}, "Nb": {"effective_coordination_number": 4.24, "oxygen_bond_angstrom": 1.891, "share_of_its_oxygens_on_Si": 0.33, "share_of_its_oxygens_on_Hf": 0.56}}, "Si_O_Si_bridges": 43, "oxygens_on_one_Si": 10, "O_O_bonds": 0}, "structure_from_the_learned_potentials": {"cell_angstrom": [10.5, 10.5, 29.0], "elements": "Si Si O O O Si O Si Si O O Si O O Si O O O O O O Si O O Si Si Si Si O O O Si O O O O Si O Si O O O O O Si O O O Si O O Si O Si O O Si O O O Si O Si O O O O O Si O Si O O O O Hf O Hf O Hf O O Hf O Hf Hf O O Hf O O O Hf O Hf O Hf O O O Hf O Hf O Hf Hf O Hf O O O O O O O O O O O O Hf O O O O Hf Hf O O Hf O O O Hf Hf Hf O Hf O O Hf O O O O O O O Al O Al O Al Al O Al Al O O O Nb O O Nb O O", "tags": "0110110001000111101101101011110110011101111111001001001110100000110001002121111122221222211212122111112211122121112121212212121212222122211122111111111111111111111111", "positions_angstrom": [[5.265, 9.789, 6.33], [7.576, 5.729, 9.337], [6.609, 6.235, 15.055], [4.364, 3.748, 6.734], [8.635, 5.208, 10.439], [1.713, 5.954, 12.203], [2.082, 4.79, 7.385], [4.171, 7.804, 8.343], [0.012, 1.104, 7.057], [4.003, 9.238, 14.32], [4.382, 6.175, 8.062], [0.307, 8.926, 6.065], [2.952, 1.602, 7.54], [0.579, 2.465, 13.837], [8.57, 8.943, 11.309], [6.36, 0.926, 12.901], [8.747, 1.872, 12.615], [5.263, 8.869, 7.707], [10.426, 3.489, 11.383], [7.94, 10.404, 11.018], [6.665, 4.502, 8.855], [3.264, 9.611, 10.744], [1.797, 2.926, 9.284], [0.81, 10.486, 6.168], [10.28, 2.218, 12.33], [8.231, 9.89, 6.302], [7.703, 5.372, 14.27], [6.677, 6.654, 11.878], [2.974, 5.425, 11.378], [0.546, 0.938, 11.733], [0.596, 0.721, 8.555], [7.45, 1.257, 11.798], [9.078, 6.331, 14.339], [3.448, 6.298, 5.694], [4.139, 8.991, 5.404], [7.388, 5.394, 12.682], [0.717, 9.944, 12.4], [7.052, 2.366, 10.658], [2.056, 1.378, 8.873], [1.868, 9.229, 11.517], [9.117, 8.275, 9.922], [9.226, 5.497, 17.481], [6.613, 6.649, 10.248], [4.265, 4.085, 13.287], [10.167, 4.785, 10.449], [1.308, 4.85, 13.302], [1.498, 8.148, 5.274], [10.365, 4.466, 8.861], [1.114, 3.917, 14.544], [6.758, 9.815, 5.643], [2.825, 8.132, 7.485], [6.044, 3.297, 9.787], [8.307, 6.558, 8.154], [2.994, 7.885, 5.877], [3.826, 8.33, 9.855], [4.331, 10.088, 11.809], [4.409, 4.967, 11.974], [8.932, 0.849, 6.693], [9.852, 9.088, 12.286], [9.318, 9.075, 5.376], [3.603, 5.219, 6.955], [0.397, 2.699, 6.946], [4.455, 2.186, 7.341], [5.073, 0.924, 6.504], [5.084, 4.072, 10.819], [0.52, 6.015, 11.106], [5.297, 2.321, 8.74], [10.45, 8.149, 7.483], [1.056, 3.74, 8.055], [5.13, 6.418, 12.306], [9.045, 8.014, 8.313], [8.076, 9.159, 7.735], [2.093, 5.659, 23.666], [7.517, 2.648, 17.858], [9.088, 5.659, 23.663], [9.231, 8.674, 18.476], [5.887, 8.041, 17.344], [3.842, 5.549, 19.606], [8.025, 4.0, 15.074], [7.586, 0.933, 19.51], [9.082, 2.849, 23.722], [2.087, 0.408, 23.672], [0.34, 1.7, 23.3], [0.343, 0.447, 21.717], [9.083, 3.342, 16.674], [9.095, 9.538, 22.203], [9.093, 0.41, 23.674], [0.339, 3.173, 21.914], [3.84, 6.949, 23.299], [1.027, 7.089, 15.745], [7.68, 10.091, 17.995], [5.59, 8.098, 23.726], [7.159, 5.656, 19.537], [5.586, 0.408, 23.659], [2.058, 8.629, 18.287], [7.348, 0.441, 21.716], [2.091, 4.286, 22.195], [0.26, 7.289, 18.701], [1.999, 4.723, 20.112], [2.172, 1.696, 19.258], [5.568, 3.225, 17.982], [5.635, 9.695, 20.035], [9.086, 4.284, 22.197], [7.326, 5.695, 21.716], [0.223, 5.281, 19.29], [4.01, 0.595, 19.555], [2.016, 1.133, 16.272], [5.583, 4.288, 22.199], [2.093, 2.851, 23.723], [6.188, 5.256, 17.758], [2.09, 8.101, 23.724], [5.695, 1.74, 19.547], [2.104, 9.705, 20.072], [0.51, 3.669, 18.024], [7.345, 8.419, 21.914], [9.862, 1.68, 16.061], [5.586, 5.656, 23.677], [9.142, 9.851, 20.119], [3.828, 0.439, 21.711], [9.332, 1.848, 19.594], [5.591, 9.53, 22.195], [5.583, 2.849, 23.723], [5.434, 6.842, 19.9], [3.842, 8.415, 21.906], [8.7, 8.224, 16.49], [3.835, 1.699, 23.292], [2.267, 2.786, 17.502], [3.838, 3.163, 21.898], [5.621, 4.299, 20.014], [7.34, 6.948, 23.3], [0.343, 8.419, 21.904], [0.345, 5.696, 21.712], [7.333, 3.169, 21.904], [0.414, 0.703, 19.679], [0.343, 6.952, 23.294], [2.092, 9.537, 22.197], [3.845, 5.692, 21.715], [3.954, 0.044, 16.138], [3.638, 4.128, 18.149], [7.746, 7.561, 19.268], [7.336, 1.702, 23.295], [9.096, 8.099, 23.726], [3.796, 9.771, 18.126], [8.976, 4.732, 20.043], [2.956, 6.949, 18.603], [0.961, 10.186, 13.998], [2.897, 0.398, 9.812], [0.051, 4.507, 15.571], [0.676, 0.986, 15.14], [3.928, 6.496, 15.573], [4.874, 0.159, 13.339], [2.1, 7.213, 13.168], [6.954, 9.174, 16.592], [5.997, 8.255, 19.059], [0.348, 9.917, 18.106], [5.441, 5.664, 16.168], [4.143, 3.142, 14.696], [7.479, 8.042, 12.154], [4.123, 1.38, 14.465], [5.91, 10.276, 15.771], [9.81, 6.589, 15.997], [5.156, 3.848, 15.958], [2.464, 3.553, 15.385], [2.879, 7.777, 14.826], [2.492, 8.978, 16.292], [4.207, 1.701, 17.489]]}, "structure_after_r2SCAN": {"cell_angstrom": [10.5, 10.5, 29.0], "elements": "Si Si O O O Si O Si Si O O Si O O Si O O O O O O Si O O Si Si Si Si O O O Si O O O O Si O Si O O O O O Si O O O Si O O Si O Si O O Si O O O Si O Si O O O O O Si O Si O O O O Hf O Hf O Hf O O Hf O Hf Hf O O Hf O O O Hf O Hf O Hf O O O Hf O Hf O Hf Hf O Hf O O O O O O O O O O O O Hf O O O O Hf Hf O O Hf O O O Hf Hf Hf O Hf O O Hf O O O O O O O Al O Al O Al Al O Al Al O O O Nb O O Nb O O", "tags": "0110110001000111101101101011110110011101111111001001001110100000110001002121111122221222211212122111112211122121112121212212121212222122211122111111111111111111111111", "positions_angstrom": [[5.265, 9.789, 6.33], [7.541, 5.751, 9.312], [6.499, 6.247, 14.906], [4.364, 3.748, 6.734], [8.582, 5.239, 10.427], [1.642, 5.969, 12.093], [2.082, 4.79, 7.385], [4.171, 7.804, 8.343], [0.012, 1.104, 7.057], [3.736, 9.179, 14.268], [4.382, 6.175, 8.062], [0.307, 8.926, 6.065], [2.952, 1.602, 7.54], [0.505, 2.466, 13.74], [8.513, 8.966, 11.27], [6.287, 1.129, 12.822], [8.736, 1.846, 12.554], [5.263, 8.869, 7.707], [10.368, 3.519, 11.338], [7.848, 10.413, 10.991], [6.665, 4.502, 8.855], [3.324, 9.642, 10.772], [1.795, 2.925, 9.282], [0.81, 10.486, 6.168], [10.246, 2.214, 12.225], [8.231, 9.89, 6.302], [7.558, 5.356, 14.098], [6.566, 6.705, 11.778], [2.9, 5.452, 11.258], [0.53, 0.959, 11.614], [0.596, 0.721, 8.555], [7.413, 1.306, 11.735], [8.952, 6.29, 14.121], [3.448, 6.298, 5.694], [4.139, 8.991, 5.404], [7.204, 5.371, 12.529], [0.69, 9.971, 12.3], [7.098, 2.423, 10.591], [2.056, 1.378, 8.873], [1.887, 9.271, 11.488], [9.087, 8.282, 9.914], [9.022, 5.487, 17.294], [6.547, 6.706, 10.154], [4.16, 4.153, 13.203], [10.105, 4.812, 10.411], [1.265, 4.854, 13.191], [1.498, 8.148, 5.274], [10.365, 4.466, 8.861], [1.003, 3.93, 14.417], [6.758, 9.815, 5.643], [2.825, 8.132, 7.485], [6.032, 3.314, 9.765], [8.307, 6.558, 8.154], [2.994, 7.885, 5.877], [3.835, 8.359, 9.849], [4.396, 10.018, 11.885], [4.331, 5.008, 11.875], [8.932, 0.849, 6.693], [9.815, 9.127, 12.21], [9.318, 9.075, 5.376], [3.603, 5.219, 6.955], [0.397, 2.699, 6.946], [4.455, 2.186, 7.341], [5.073, 0.924, 6.504], [5.04, 4.083, 10.772], [0.44, 6.061, 11.029], [5.297, 2.321, 8.74], [10.45, 8.149, 7.483], [1.056, 3.74, 8.055], [5.015, 6.483, 12.191], [9.045, 8.014, 8.313], [8.076, 9.159, 7.735], [1.834, 5.697, 23.442], [7.298, 2.625, 17.656], [8.83, 5.697, 23.438], [8.959, 8.74, 18.206], [5.611, 8.193, 17.058], [3.589, 5.594, 19.389], [7.873, 3.996, 14.915], [7.338, 0.95, 19.262], [8.823, 2.888, 23.498], [1.829, 0.447, 23.448], [0.081, 1.739, 23.076], [0.085, 0.485, 21.492], [8.907, 3.327, 16.522], [8.836, 9.576, 21.978], [8.835, 0.448, 23.45], [0.08, 3.212, 21.69], [3.582, 6.987, 23.074], [0.824, 7.07, 15.651], [7.415, 10.147, 17.684], [5.331, 8.137, 23.501], [6.924, 5.729, 19.33], [5.327, 0.447, 23.434], [1.769, 8.649, 18.111], [7.09, 0.48, 21.492], [1.833, 4.325, 21.971], [-0.046, 7.338, 18.499], [1.752, 4.737, 19.896], [1.945, 1.715, 19.075], [5.375, 3.252, 17.806], [5.42, 9.743, 19.8], [8.827, 4.322, 21.972], [7.068, 5.733, 21.492], [-0.016, 5.326, 19.082], [3.788, 0.639, 19.34], [1.835, 1.135, 16.146], [5.325, 4.327, 21.975], [1.834, 2.889, 23.499], [6.019, 5.286, 17.549], [1.832, 8.139, 23.5], [5.469, 1.789, 19.376], [1.823, 9.724, 19.87], [0.288, 3.666, 17.845], [7.086, 8.458, 21.689], [9.678, 1.669, 15.914], [5.327, 5.695, 23.453], [8.864, 9.885, 19.876], [3.57, 0.478, 21.487], [9.088, 1.878, 19.381], [5.333, 9.568, 21.971], [5.324, 2.887, 23.499], [5.164, 6.91, 19.618], [3.583, 8.454, 21.681], [8.465, 8.22, 16.231], [3.577, 1.738, 23.068], [2.072, 2.83, 17.343], [3.579, 3.201, 21.673], [5.387, 4.367, 19.802], [7.081, 6.986, 23.076], [0.085, 8.458, 21.679], [0.086, 5.734, 21.487], [7.074, 3.207, 21.68], [0.165, 0.74, 19.457], [0.085, 6.991, 23.07], [1.834, 9.575, 21.973], [3.586, 5.73, 21.49], [3.651, 0.024, 15.966], [3.442, 4.15, 17.961], [7.473, 7.625, 18.998], [7.077, 1.741, 23.07], [8.837, 8.137, 23.502], [3.544, 9.777, 17.954], [8.738, 4.781, 19.832], [2.615, 6.938, 18.401], [0.864, 10.216, 13.903], [2.937, 0.45, 9.851], [-0.106, 4.497, 15.409], [0.503, 1.001, 15.006], [3.752, 6.455, 15.454], [5.001, 0.13, 13.438], [1.95, 7.236, 13.058], [6.75, 9.199, 16.234], [5.739, 8.323, 18.775], [0.092, 9.96, 17.883], [5.279, 5.642, 15.949], [4.005, 3.127, 14.545], [7.425, 8.047, 12.11], [3.968, 1.373, 14.364], [5.764, 10.204, 15.205], [9.601, 6.568, 15.809], [5.021, 3.832, 15.794], [2.338, 3.556, 15.274], [2.664, 7.736, 14.742], [2.192, 9.004, 16.151], [4.02, 1.696, 17.323]]}, "run_times": ["melt and quench of 2 cells with the learned potential PET-MAD, 64 runs (166 atoms): 2,433 to 7,485 s each on 4 vCPUs (AMD EPYC, Intel Xeon).", "r²SCAN relaxation, 128 runs (166 atoms): 93 to 1,123 s each on 16 vCPUs (AMD EPYC, Intel Xeon).", "HSE06 single point, 4 runs (166 atoms): 483 to 681 s each on 16 vCPUs (AMD EPYC)."]}